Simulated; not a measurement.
{"formula": "Fe5SiB2", "space_group": "I4/mcm", "property": "Bader charges", "method": {"name": "r²SCAN, with Bader's analysis of the density", "program": "our DFT code", "known_error": "In our tests on over 100 crystals, our DFT code's and VASP's mean charges of an element differed by 0.01 e in the median, and by about 0.3 e at most, in perchlorates, where our DFT code's match a calculation with all the electrons."}, "notes": ["Sites are numbered by element in the order of the structure's list, and are given only where an element's atoms differ by 0.05 e or more.", "A Bader charge is not an oxidation state: in a salt it's usually smaller, and in an alloy it also counts how the atoms share the space.", "Our own script averages the atoms' charges, and gives any maximum of the density on a bond between two like atoms of a non-metal or metalloid to those atoms.", "Electrons between the atoms, as in an electride, count as an atom's unless the density has a maximum there.", "The remaining notes are on the crystal's structure and ground state.", "r²SCAN can give a metal moments that are too large, or that the real one lacks, and can choose the wrong order."], "values": {"mean_charges_e": {"Fe": 0.34, "Si": -0.34, "B": -0.68}, "charges_of_unlike_sites_e": {"Fe1": 0.4, "Fe2": 0.33}, "mean_basin_volumes_Å3": {"Fe": 10.0, "Si": 12.6, "B": 8.1}}, "structure": {"cell": {"a": 5.549, "c": 10.262}, "sites": [["Fe", "4c", 0, 0, 0], ["Fe", "16l", 0.1683, 0.6683, 0.1381], ["Si", "4a", 0, 0, 0.25], ["B", "8h", 0.3825, 0.8825, 0]], "relaxed_in": "r²SCAN", "starting_structure": "a calculated one from the Materials Project"}, "ground_state": {"method": "r²SCAN", "program": "our DFT code", "energy_above_hull_meV_per_atom": 0, "magnetic_order": "ferromagnetic"}, "run_times": {"this_property": ["Our DFT code, r²SCAN single point with Bader charges (16 atoms, 600 k-points, spin-polarised): 48 s on 16 vCPUs (Intel Xeon)."]}}